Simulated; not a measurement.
{"material": "CaNiGe", "space_group": "P4/nmm (129)", "method": "Plane-wave PAW DFT in our DFT code, on a perfect, fully ordered crystal, which may really be disordered, or stable only at another pressure or temperature. The main method, r²SCAN, relaxed it at 0 K within its space group, and searched its primitive cell for a lower electronic or magnetic state. Its Fermi surface is in r²SCAN, PBEsol, LAK (the meta-GGA of Lebeda, Aschebrock and Kümmel), HSE06 and r²SCAN with spin–orbit coupling, all from that structure and any moments, with no further search. Spin–orbit coupling is left out unless it's named. The interpolated bands were cut into sheets at a row of energies, for a thermal mean at 295 K, and Chambers's formula was summed over the electrons' semiclassical orbits on them, without magnetic breakdown. Except in any section on phonons, the scattering isn't calculated. Every state is assumed to have either the same mean free path λ or the same relaxation time, whose size then cancels from the weak-field Hall coefficient. In r²SCAN, PBEsol, LAK and HSE06 the sheets are the program's coarser ones, since the run with the usual ones failed. The Hall tensors for assumed scattering in r²SCAN, PBEsol, LAK and HSE06, at 295 K, and any bands' parts of them, come instead from further runs, in which our own code summed the weak-field limit of Chambers's formula over the sheets' triangles, with no orbits. Those sheets were cut at the usual accuracy.", "definitions": "The Hall tensor R is that of E = (R B) × J, and is negative for electrons. Its mean is a third of its trace. The Hall density is 1/|eR|, from that mean, and counts the carriers only for a single round pocket. ρλ is the resistivity times an equal path, and its mean is that of the mean conductivity. The Hall mobility is the size of the mean R over the mean resistivity, so in an anisotropic metal it mixes directions. It's left out where the anisotropy is extreme, or puts it above the mobility for every choice of axes. The ballistic conductance is per area of the named plane. x lies along a, y in the plane of a and b, and z at right angles to both.", "tests": "Our tests, as shares of a Hall tensor's largest component (or of 0.5e-10 m³/C, if that is more), for assumed scattering: in the main method, finer meshes and sheets moved about 4,000 metals' tensors at 0 K by a median 0.3%, about one in 100 by over 10%, and the worst by 56%. Our own sum over the triangles stands in for the orbits where the usual sheets failed, where ρλ differs over tenfold between directions, or where the tensors at 0 and 295 K lie very far apart. In PBEsol, VASP with BoltzTraP2 repeated 131 cells of up to 8 atoms within a median 2.5% for equal paths and 5% for equal times, though a tenth were over about 20% off, and the worst 73%. The finer settings moved the mean transverse magnetoresistance at 100 T nm by a median 0.3% of itself and up to 20%, where it's over 0.001%. HSE06's k-mesh is twice as coarse as the others', and neither it nor the phonons' meshes were tested.", "lab_check": "Our Hall coefficients missed their lab check, which was fixed beforehand for equal paths. In 15 nonmagnetic compounds at room temperature, two of them silicides and none an aluminide, the main method's differed from the measured ones by a median 59%, with one sign wrong, and 5 of 14 elements' signs were wrong too. For equal times the compounds' differed by 57%, with no sign wrong. With the phonons' own scattering they differed by 39%, with no sign wrong, in the 14 that gave a value. Most of the measurements are of films or were read off figures, and three doubtful ones were left out. Other studies of three of our worst misses, which we looked for only afterwards, differ from those used by up to tenfold and lie nearer to ours, so these figures may overstate our errors up to twofold.", "doubts": ["Some of these results are doubtful; see the notes after them."], "with_the_phonons'_scattering": "Its phonons weren't calculated, so its stability is unchecked too.", "Hall_coefficient_at_295_K_for_assumed_scattering_1e-10_m3_C": {"r²SCAN": {"equal_mean_free_paths": {"field along a": 1.26, "field along c": 1.35, "mean": 1.29}, "equal_relaxation_times": {"field along a": 1.98, "field along c": 1.9, "mean": 1.96}}, "PBEsol": {"equal_mean_free_paths": {"field along a": 1.21, "field along c": 1.39, "mean": 1.27}, "equal_relaxation_times": {"field along a": 1.96, "field along c": 1.98, "mean": 1.96}}, "LAK": {"equal_mean_free_paths": {"field along a": 1.39, "field along c": 1.37, "mean": 1.38}, "equal_relaxation_times": {"field along a": 1.93, "field along c": 1.89, "mean": 1.91}}, "HSE06": {"equal_mean_free_paths": {"field along a": 0.544, "field along c": 1.41, "mean": 0.831}, "equal_relaxation_times": {"field along a": 1.29, "field along c": 1.72, "mean": 1.43}}, "r²SCAN with spin–orbit coupling": {"equal_mean_free_paths": {"field along a": 1.01, "field along c": 1.09, "mean": 1.04}, "equal_relaxation_times": {"field along a": 1.79, "field along c": 1.79, "mean": 1.79}}}, "its_mean_for_equal_paths": {"sign": "All 5 methods with a value have it positive, though they share that assumption.", "range_across_methods_1e-10_m3_C": 0.549, "as_percent_of_their_mean_size": 47.0}, "from_that_mean": {"r²SCAN": {"sign": "as of holes", "Hall_density_1e22_per_cm3": 4.84, "Hall_density_per_atom": 0.923, "Hall_mobility_for_each_nm_of_path_cm2_V_s": 1.07}, "PBEsol": {"sign": "as of holes", "Hall_density_1e22_per_cm3": 4.92, "Hall_density_per_atom": 0.939, "Hall_mobility_for_each_nm_of_path_cm2_V_s": 1.06}, "LAK": {"sign": "as of holes", "Hall_density_1e22_per_cm3": 4.52, "Hall_density_per_atom": 0.863, "Hall_mobility_for_each_nm_of_path_cm2_V_s": 1.15}, "HSE06": {"sign": "as of holes", "Hall_density_1e22_per_cm3": 7.51, "Hall_density_per_atom": 1.43, "Hall_mobility_for_each_nm_of_path_cm2_V_s": 0.702}, "r²SCAN with spin–orbit coupling": {"sign": "as of holes", "Hall_density_1e22_per_cm3": 6.01, "Hall_density_per_atom": 1.15, "Hall_mobility_for_each_nm_of_path_cm2_V_s": 0.843}}, "by_band_in_r²SCAN_for_equal_paths": {"about": "The bands near the Fermi level, upwards in energy, but for those with next to no part. Two that a screw axis sticks together on a face of the zone count as one.", "bands": [{"percent_of_the_conductivity": 60.6, "part_of_the_mean_Hall_coefficient_1e-10_m3_C": 2.08}, {"percent_of_the_conductivity": 39.4, "part_of_the_mean_Hall_coefficient_1e-10_m3_C": -0.794}]}, "magnetoresistance": {"about": "The rise of the resistivity in a field, in % and to no finer than 0.001, for equal paths. It depends only on the field times the path. A mean is over fields and currents along x, y and z. These values have no lab check.", "transverse_mean": {"r²SCAN": {"100 T nm": 1.2, "1000 T nm": 34.0}, "PBEsol": {"100 T nm": 1.3, "1000 T nm": 35.0}, "LAK": {"100 T nm": 1.2, "1000 T nm": 34.0}, "HSE06": {"100 T nm": 1.1, "1000 T nm": 35.0}, "r²SCAN with spin–orbit coupling": {"100 T nm": 1.2, "1000 T nm": 35.0}}, "longitudinal_mean": {"r²SCAN": {"100 T nm": 0.6, "1000 T nm": 14.0}, "PBEsol": {"100 T nm": 0.65, "1000 T nm": 15.0}, "LAK": {"100 T nm": 0.6, "1000 T nm": 14.0}, "HSE06": {"100 T nm": 0.52, "1000 T nm": 13.0}, "r²SCAN with spin–orbit coupling": {"100 T nm": 0.53, "1000 T nm": 13.0}}, "in_r²SCAN_at_100_T_nm": {"field along x": {"current along x": 0.42, "current along y": 0.85, "current along z": 1.4}, "field along y": {"current along x": 0.85, "current along y": 0.42, "current along z": 1.4}, "field along z": {"current along x": 1.4, "current along y": 1.4, "current along z": 0.96}}}, "Fermi_surface": {"r²SCAN": {"rho_lambda_1e-16_ohm_m2": {"along a": 9.34, "along c": 29.7, "mean": 12.1}, "mean_speed_1e5_m_s": 4.38, "ballistic_conductance_1e15_S_m2": {"(001)": 0.337, "(100)": 0.72, "(110)": 0.728, "(101)": 0.645, "(111)": 0.681}}, "PBEsol": {"rho_lambda_1e-16_ohm_m2": {"along a": 9.37, "along c": 27.3, "mean": 12.0}, "mean_speed_1e5_m_s": 4.29, "ballistic_conductance_1e15_S_m2": {"(001)": 0.357, "(100)": 0.718, "(110)": 0.733, "(101)": 0.646, "(111)": 0.687}}, "LAK": {"rho_lambda_1e-16_ohm_m2": {"along a": 9.28, "along c": 29.5, "mean": 12.0}, "mean_speed_1e5_m_s": 4.4, "ballistic_conductance_1e15_S_m2": {"(001)": 0.339, "(100)": 0.727, "(110)": 0.731, "(101)": 0.652, "(111)": 0.683}}, "HSE06": {"rho_lambda_1e-16_ohm_m2": {"along a": 9.2, "along c": 27.7, "mean": 11.8}, "mean_speed_1e5_m_s": 5.81, "ballistic_conductance_1e15_S_m2": {"(001)": 0.354, "(100)": 0.733, "(110)": 0.739, "(101)": 0.66, "(111)": 0.692}}, "r²SCAN with spin–orbit coupling": {"rho_lambda_1e-16_ohm_m2": {"along a": 9.53, "along c": 29.7, "mean": 12.3}, "mean_speed_1e5_m_s": 4.32, "ballistic_conductance_1e15_S_m2": {"(001)": 0.335, "(100)": 0.704, "(110)": 0.715, "(101)": 0.632, "(111)": 0.669}}}, "at_0_K": {"Hall_coefficient_1e-10_m3_C": {"r²SCAN": {"equal_mean_free_paths": {"field along a": 1.22, "field along c": 1.39, "mean": 1.28}, "equal_relaxation_times": {"field along a": 1.97, "field along c": 1.93, "mean": 1.95}}}, "largest_change_of_a_component_with_finer_meshes_and_sheets_in_r²SCAN": {"equal_mean_free_paths": {"1e-10_m3_C": 0.033, "percent_of_the_largest_component": 2.4}, "equal_relaxation_times": {"1e-10_m3_C": 0.024, "percent_of_the_largest_component": 1.2}}}, "copper_calculated_likewise": {"Hall_coefficient_at_295_K_1e-10_m3_C": {"with_the_phonons'_scattering": {"r²SCAN": -0.399, "PBEsol": -0.389, "RPBE": -0.477}, "equal_mean_free_paths": {"r²SCAN": -0.357, "PBEsol": -0.358, "LAK": -0.35, "HSE06": -0.375}, "equal_relaxation_times": {"r²SCAN": -0.452, "PBEsol": -0.453, "LAK": -0.444, "HSE06": -0.472}}, "transverse_magnetoresistance_at_100_T_nm_percent": {"r²SCAN": 0.027, "PBEsol": 0.027, "LAK": 0.027, "HSE06": 0.028}}, "structure_in_r²SCAN": {"conventional_cell": {"lengths_A": [4.164, 4.164, 6.6021], "angles_deg": [90.0, 90.0, 90.0]}, "primitive_vectors_A": [[4.164, 0.0, 0.0], [0.0, 4.164, 0.0], [0.0, 0.0, 6.6021]], "fractional_sites": [["Ca", 0.5, 0.0, 0.3201], ["Ca", 0.0, 0.5, 0.6799], ["Ni", 0.0, 0.0, 0.0], ["Ni", 0.5, 0.5, 0.0], ["Ge", 0.5, 0.0, 0.8165], ["Ge", 0.0, 0.5, 0.1835]]}, "notes_on_the_results": {"doubts": ["In HSE06 the program warned of a possible lower state, with a gap or unpaired spins, though true metals can get that warning too. None was searched for.", "In r²SCAN its ρλ differs 3.2-fold between directions, so a polycrystal's Hall coefficient can lie far from this mean."]}, "run_times": ["r²SCAN relaxation of the crystal, with a search for lower electronic states, in our DFT code (6 atoms): 63 s on 32 vCPUs (AMD EPYC).", "r²SCAN Fermi sheets at 295 K, with their orbits in a magnetic field, in our DFT code, in which at least one calculation stopped for want of memory: 49 s on 16 vCPUs (Intel Xeon).", "r²SCAN Fermi sheets at 295 K, with their orbits in a magnetic field, in our DFT code (6 atoms): 64 s on 16 vCPUs (Intel Xeon).", "r²SCAN Fermi sheets at 0 K, with their orbits in a magnetic field, in our DFT code, 2 runs (6 atoms): 37 to 47 s each on 16 vCPUs (Intel Xeon).", "PBEsol Fermi sheets at 295 K, with their orbits in a magnetic field, in our DFT code, in which at least one calculation stopped for want of memory: 29 s on 16 vCPUs (AMD EPYC 9755).", "PBEsol Fermi sheets at 295 K, with their orbits in a magnetic field, in our DFT code (6 atoms): 52 s on 16 vCPUs (Intel Xeon).", "LAK Fermi sheets at 295 K, with their orbits in a magnetic field, in our DFT code, in which at least one calculation stopped for want of memory: 25 s on 16 vCPUs (AMD EPYC).", "LAK Fermi sheets at 295 K, with their orbits in a magnetic field, in our DFT code (6 atoms): 58 s on 16 vCPUs (Intel Xeon).", "HSE06 Fermi sheets at 295 K, with their orbits in a magnetic field, in our DFT code, in which at least one calculation stopped for want of memory: 55 s on 16 vCPUs (Intel Xeon).", "HSE06 Fermi sheets at 295 K, with their orbits in a magnetic field, in our DFT code (6 atoms): 29 s on 16 vCPUs (AMD EPYC).", "r²SCAN with spin–orbit coupling Fermi sheets at 295 K, with their orbits in a magnetic field, in our DFT code (6 atoms): 92 s on 16 vCPUs (AMD EPYC).", "r²SCAN Fermi sheets at 295 K, for the sum over their triangles, in our DFT code (6 atoms): 99 s on 16 vCPUs (Intel Xeon).", "PBEsol Fermi sheets at 295 K, for the sum over their triangles, in our DFT code, 2 runs (6 atoms): 25 to 258 s each on 16 vCPUs (AMD EPYC, Intel Xeon).", "LAK Fermi sheets at 295 K, for the sum over their triangles, in our DFT code, 2 runs (6 atoms): 40 to 115 s each on 16 vCPUs (AMD EPYC, Intel Xeon).", "HSE06 Fermi sheets at 295 K, for the sum over their triangles, in our DFT code, 2 runs (6 atoms): 42 to 149 s each on 16 vCPUs (AMD EPYC)."]}